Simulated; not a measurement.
{"formula": "Ca2BiGaO6", "space_group": "P2_1/c", "property": "refractive index and optical absorption", "method": {"name": "r²SCAN by independent particles, moved to HSE06's gap, without excitons, local fields, phonons or spin–orbit coupling", "program": "dft", "known_error": "In our tests on 54 crystals with direct gaps over 1.2 eV, it missed the refractive index measured below the gap by 3% on average, while Abbe numbers were about a quarter too high, and absorption near the edge was often only half the measured."}, "notes": ["If p, d or f levels of Bi form a band edge, spin–orbit coupling mixes them, which can brighten a weak or forbidden transition, though not one that parity forbids, and can shrink the spread between polarisations.", "The onsets share the error of HSE06's gap. In our tests on 31 oxides and halides of Zn, Cd, Ga, In, Ge, Sn or Sb, HSE06's gap was nearly always narrower than the measured one, by 0.55 eV on average.", "The remaining notes are on the crystal's structure and ground state.", "The gap in r²SCAN is typically 20 to 30% too narrow, by our tests."], "structure": {"cell": {"a": 5.487, "b": 5.65, "c": 9.539, "beta": 124.71}, "sites": [["Ca", "4e", 0.2663, 0.0554, 0.7512], ["Bi", "2a", 0, 0, 0], ["Ga", "2d", 0.5, 0, 0.5], ["O", "4e", 0.1553, 0.0369, 0.2575], ["O", "4e", 0.2585, 0.6955, 0.0529], ["O", "4e", 0.3626, 0.2083, 0.0536]], "relaxed_in": "r²SCAN", "starting_structure": "a calculated one from the Alexandria database"}, "values": {"refractive_index_at_long_wavelengths": 2.14, "electronic_permittivity": 4.58, "refractive_index_at_589_nm": 2.26, "refractive_index_at_589_nm_by_polarisation": {"at 23° from a": 2.25, "along b": 2.26, "at 57° from c": 2.26}, "birefringence_at_long_wavelengths": 0.009, "birefringence_at_589_nm": 0.012, "abbe_number": 9.8, "onset_of_direct_absorption_at_1_per_μm_eV": 2.89, "onset_above_band_gap_eV": 0.14, "onset_of_direct_absorption_at_10_per_μm_eV": 3.18, "direct_absorption_at_589_nm_per_μm": 0, "efficiency_of_an_ideal_solar_cell_0.5_μm_thick_by_direct_absorption_percent": 5.7}, "ground_state": {"method": "r²SCAN", "program": "dft", "energy_above_hull_meV_per_atom": 8, "magnetic_order": "none"}, "notes_on_the_results": {"notes": ["Every transition is moved up by 0.77 eV, which makes the least direct gap 2.80 eV, as in HSE06. The band gap in HSE06 is 2.75 eV, and without phonons nothing is absorbed between the two.", "The transition across r²SCAN's least direct gap, at Γ, is forbidden or nearly so: its Kane energy 2|p|²/m is under 0.01 eV. The first transition at that point whose mean Kane energy is 1 eV or more lies 0.10 eV higher.", "Some polarisation reaches 1 per μm at 2.86 eV, and at 3.01 eV all of them do, a spread of 0.15 eV. The first polarisation lies nearly perpendicular to the ab plane and the last at 4° from a, 89° apart.", "Up to 10 eV, the mean ε₂, smoothed, has peaks of 4.4 at 4.3 eV, 6.0 at 8.1 eV and 4.9 at 9.7 eV.", "Sunlight (AM1.5G) offers 3.6 mA/cm² above the band gap of 2.75 eV, of which a film 500 nm thick on a mirror, with no reflection at its front, absorbs 2.6 by direct transitions. With only the radiative loss of a perfect absorber with that gap, a film's efficiency would be 5.7%."]}, "run_times": {"this_property": ["HSE06 single point with band energies (20 atoms, 40 k-points, bands at 6 k-points): 41 s on 16 vCPUs (AMD EPYC).", "r²SCAN single point with independent-particle optics, 2 runs (20 atoms, 72 k-points): 25 s (1 k-point for the optics, 48 empty bands) and 7.1 min (75 empty bands) on 4 vCPUs (AMD EPYC).", "Together these used 41 vCPU-minutes."]}}